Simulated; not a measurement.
{"title": "On BaF₂(111), one Ba atom takes 2 CH₃ in exchange for the surface's halide", "sort": "ligand exchange", "process": "A model of a step in thermal atomic layer etching. Materials and reagents are varied systematically, so this pair needn't be a known or workable etch.", "surface": "BaF₂(111). The reacting atom is one of the top Ba atoms, chosen for its low coordination. It starts with 7 F as neighbours, of which no F is terminal.", "notation": "Each energy is that of its equation's right side less the left, so it's negative where energy is released. What isn't in square brackets is a gas.", "series": [{"series": "On fluorides and fluorinated surfaces, a metal atom takes 2 CH₃ in exchange for the surface's halide", "what_changes": "the surface", "here": "BaF₂(111)"}, {"series": "On the (111) face of a fluorite difluoride, a metal atom takes 2 CH₃ in exchange for the surface's halide", "what_changes": "the compound", "here": "BaF₂"}, {"series": "On BaF₂(111), one Ba atom takes 2 of an anionic ligand in exchange for the surface's halide", "what_changes": "the ligand", "here": "CH₃"}, {"series": "On BaF₂(111), one Ba atom takes one CH₃ after another", "what_changes": "their number", "here": 2}, {"series": "On fluorides and fluorinated surfaces, a metal atom takes as many CH₃ as its valence", "what_changes": "the surface", "here": "BaF₂(111)"}], "method": {"slab": "The slab was cut from the crystal, at r²SCAN+rVV10's lattice, as a stoichiometric and nonpolar one whose ending the learned potential PET-MAD chose. Both its sides were relaxed in r²SCAN+rVV10 before its lowest atoms were held. For this record DFT relaxed all but the 18 held atoms of the slab's 81 (Ba₂₇F₅₄), in a periodic cell of 13.07 by 13.07 Å at 60° (1.48 nm²) that is 27.5 Å high.", "dft": "Plane-wave PAW DFT in our DFT code, with a cutoff of 570 eV (around which the plane waves fade out), the Γ point alone, Gaussian smearing of 0.02 eV and a dipole correction. Each gas is one molecule in a box, at the same cutoff. Structures were converged on r²SCAN+rVV10's own forces, to 0.03 eV/Å unless a doubt says otherwise, by our optimiser, in which a learned potential only chooses the next point. Each energy is then a single point with a search for lower electronic states, magnetic ones included. The values in HSE06-D3(BJ), rev-vdW-DF2, RPBE and ωB97M-V are such single points on r²SCAN+rVV10's structures, and not those methods' own minima or saddles. RPBE has no dispersion term, so can put a state that dispersion binds, as it does a large adsorbed molecule, far too high. VASP 6.6.1 repeated r²SCAN+rVV10's single points, with its own PAW datasets and a cutoff of 600 eV.", "search": "Each changed surface was searched with the potential PET-MAD-S 1.6, learned from r²SCAN without spin, with D3(BJ) added, in 144 to 480 relaxations from random starts, short hot dynamics, ligands placed anew and hops of anions. Only forms in which every ligand is whole and bonded to the reacting atom, and no other metal atom has moved by over 1.6 Å, were counted. Those counts include a deeper search, from new starts and with more moves of anions, for the surface with 2 CH₃ on its Ba atom and 2 F fewer and the surface without its Ba atom and 2 F. The vacancy was also searched without the limit on moves, which gained 0.1 eV at most. Molecules' shapes and spins were searched with the learned potential OrbMol-v2. DFT relaxed the lowest one or few of each, and its own lowest is given. A lower form may exist.", "crystal": "The bulk crystal is BaF₂ in the space group Fm-3m, relaxed in r²SCAN+rVV10, with a 6×6×6 mesh of k-points."}, "known_errors": ["This sort missed our check against the temperatures at which chlorosilanes and TiCl₄ begin to etch fluoride powders, which tests only an order. Over 17 cases, the energy of an atom's whole removal from one flat face in r²SCAN+rVV10 put 28 of 38 like pairs (74%) in the measured order, where the mark was 75% and chance gives 50%. Those cases rest on seven slabs, and no other ligand or sort of surface was tested.", "A search with twice the effort and another seed led DFT to a form of one of the changed surfaces over 0.1 eV lower in 11 of 46 repeated cases (by up to 1.33 eV). Those repeats were made without any deeper search. On halides, slabs with 1.5 to 2.1 times the atoms changed 12 cases' energies by 0.076 eV on average (2.1% of their mean size), and by at most 0.22. VASP, on the same structures and where it found the same total moments, changed 26 cases' energies by 0.035 eV on average (1.3% of their mean size), and by at most 0.18. A finer k-mesh changed 24 cases' energies by 0.007 eV on average (0.2% of their mean size), and by at most 0.08.", "With two or more ligands on the atom, one search alone can miss a far lower form. ", "Molecules and crystals passed our check of the changes between like cases, against measured or tabulated enthalpies, which include the vibrations that these energies lack. r²SCAN+rVV10's mean errors, with their shares of the enthalpies' mean size, were 0.17 eV (5%) for 19 sublimations of halides, 0.10 eV (9%) for 13 gaseous dimers and adducts, 0.31 eV (33%) for 9 gas reactions that each exchange two to four F for Cl (half of it from InF₃ alone) and 0.33 eV (35%) for 4 reactions that form gaseous acetylacetonates. In the first two groups its values mostly lie above the enthalpies. On r²SCAN+rVV10's structures the four shares were 4, 8, 50 and 52% in HSE06-D3(BJ); 11, 10, 39 and 46% in rev-vdW-DF2; 43, 42, 41 and 53% in RPBE; 4, 5, 35 and 24% in ωB97M-V.", "Energies are electronic ones, extrapolated to no smearing, with no zero-point, thermal or entropy terms and no spin–orbit coupling. They hold for this slab and coverage, and the slab's size wasn't varied for this case.", "These are differences between minima. No barrier was calculated, nor any decomposition of the ligands, and each gas is the one written molecule, though some would condense or form larger ones."], "values": [{"quantity": "energy to take up the last ligand from its acid", "definition": "[the surface with 1 CH₃ on its Ba atom and 1 F fewer] + CH₄ → [the surface with 2 CH₃ on its Ba atom and 2 F fewer] + HF", "eV": {"r²SCAN+rVV10": 3.19, "HSE06-D3(BJ)": 3.04, "rev-vdW-DF2": 3.13, "RPBE": 3.23, "ωB97M-V": 3.11, "r²SCAN+rVV10 in VASP": 3.19}, "agreement": "The 4 methods with dispersion agree on the sign, and span 0.15 eV, or 5% of r²SCAN+rVV10's value. RPBE, without dispersion, has the same sign as r²SCAN+rVV10."}, {"quantity": "energy for the atom to leave with its ligands", "definition": "[the surface with 2 CH₃ on its Ba atom and 2 F fewer] → [the surface without its Ba atom and 2 F] + Ba(CH₃)₂", "eV": {"r²SCAN+rVV10": 5.44, "HSE06-D3(BJ)": 5.38, "rev-vdW-DF2": 4.93, "RPBE": 3.47, "ωB97M-V": 5.73, "r²SCAN+rVV10 in VASP": 5.44}, "agreement": "The 4 methods with dispersion agree on the sign, and span 0.80 eV, or 15% of r²SCAN+rVV10's value. RPBE, without dispersion, has the same sign as r²SCAN+rVV10."}, {"quantity": "energy for the atom to leave as its plain halide", "definition": "[the starting surface] → [the surface without its Ba atom and 2 F] + BaF₂", "eV": {"r²SCAN+rVV10": 5.99, "HSE06-D3(BJ)": 5.87, "rev-vdW-DF2": 5.5, "RPBE": 4.29, "ωB97M-V": 6.19, "r²SCAN+rVV10 in VASP": 5.99}, "agreement": "The 4 methods with dispersion agree on the sign, and span 0.69 eV, or 12% of r²SCAN+rVV10's value. RPBE, without dispersion, has the same sign as r²SCAN+rVV10."}, {"quantity": "energy of the whole removal from this site", "definition": "[the starting surface] + 2 CH₄ → [the surface without its Ba atom and 2 F] + Ba(CH₃)₂ + 2 HF", "eV": {"r²SCAN+rVV10": 11.81, "HSE06-D3(BJ)": 11.45, "rev-vdW-DF2": 11.19, "RPBE": 9.91, "ωB97M-V": 11.95, "r²SCAN+rVV10 in VASP": 11.8}, "agreement": "The 4 methods with dispersion agree on the sign, and span 0.76 eV, or 6% of r²SCAN+rVV10's value. RPBE, without dispersion, has the same sign as r²SCAN+rVV10."}, {"quantity": "energy of the whole removal from the bulk crystal", "definition": "[one Ba atom's share of the bulk crystal] + 2 CH₄ → Ba(CH₃)₂ + 2 HF", "eV": {"r²SCAN+rVV10": 9.86, "HSE06-D3(BJ)": 9.6, "rev-vdW-DF2": 9.38, "RPBE": 8.4, "ωB97M-V": 9.9}, "agreement": "The 4 methods with dispersion agree on the sign, and span 0.52 eV, or 5% of r²SCAN+rVV10's value. RPBE, without dispersion, has the same sign as r²SCAN+rVV10."}, {"quantity": "energy to take up the last ligand from another reagent", "definition": "[the surface with 1 CH₃ on its Ba atom and 1 F fewer] + Al(CH₃)₃ → [the surface with 2 CH₃ on its Ba atom and 2 F fewer] + AlF(CH₃)₂", "eV": {"r²SCAN+rVV10": 1.02, "HSE06-D3(BJ)": 1.0, "rev-vdW-DF2": 1.03, "RPBE": 1.17, "ωB97M-V": 0.99, "r²SCAN+rVV10 in VASP": 1.01}, "agreement": "The 4 methods with dispersion agree on the sign, and span 0.04 eV, or 4% of r²SCAN+rVV10's value. RPBE, without dispersion, has the same sign as r²SCAN+rVV10."}, {"quantity": "energy of the whole removal from this site by that reagent", "definition": "[the starting surface] + 2 Al(CH₃)₃ → [the surface without its Ba atom and 2 F] + Ba(CH₃)₂ + 2 AlF(CH₃)₂", "eV": {"r²SCAN+rVV10": 7.47, "HSE06-D3(BJ)": 7.37, "rev-vdW-DF2": 6.98, "RPBE": 5.79, "ωB97M-V": 7.71, "r²SCAN+rVV10 in VASP": 7.46}, "agreement": "The 4 methods with dispersion agree on the sign, and span 0.73 eV, or 10% of r²SCAN+rVV10's value. RPBE, without dispersion, has the same sign as r²SCAN+rVV10."}], "notes": ["In the search for the surface with 2 CH₃ on its Ba atom and 2 F fewer, the learned potential met a form 1.63 eV below its own lowest, in which a ligand broke up or bonded to another atom than a metal's, and which DFT didn't calculate. That potential is unreliable where electrons pass to such a metal: it put a hydride on ZrF₄ 2.2 eV lower with its H moved to an F, which in r²SCAN+rVV10 is 2.7 eV higher.", "With 2 CH₃, a form with a ligand on a neighbouring atom may lie lower."], "states": {"about": "All of these are r²SCAN+rVV10's, unless a key names another method. An atom's number is its place in the cell, and a bonded neighbour is any atom within about 1.3 times the sum of the covalent radii. A slab's gap and edges are those of the whole thin slab at its k-points, surface states and underside included, so they aren't the material's own. Where a molecule has no bound empty level, its LUMO is a state of its box. The dipole is the whole cell's, and is positive where its positive end is on top. Numbers differ from state to state. Positions are those of the reacting atom, its ligands and their bonded neighbours, or of the atoms around a vacancy, with the vacuum along +z.", "each": [{"state": "the starting surface", "formula": "Ba₂₇F₅₄", "bonded_neighbours_Å": {"Ba26": "F46 2.64, F64 2.64, F66 2.64, F72 2.64, F37 2.67, F51 2.67, F59 2.68"}, "bonds_that_tie_it_to_the_surface_Å": {"Ba26": [2.64, 2.64, 2.64, 2.64, 2.67, 2.67, 2.68]}, "bader_charges_e": {"Ba26": 1.72}, "gap_eV": {"r²SCAN+rVV10": 6.94, "HSE06-D3(BJ)": 7.97}, "band_edges_from_the_vacuum_eV": {"r²SCAN+rVV10": {"highest_filled": -7.68, "lowest_empty": -0.74}, "HSE06-D3(BJ)": {"highest_filled": -8.71, "lowest_empty": -0.74}}, "dipole_e_Å": 0.0, "positions_Å": "Ba26 4.36 7.55 13.90; F37 2.18 8.80 12.99; F46 4.36 7.55 11.26; F51 6.54 8.80 12.99; F59 4.36 5.03 12.99; F64 4.36 10.06 14.69; F66 2.18 6.29 14.70; F72 6.53 6.29 14.69"}, {"state": "the surface with 1 CH₃ on its Ba atom and 1 F fewer", "formula": "Ba₂₇CH₃F₅₃", "bonded_neighbours_Å": {"Ba26": "F64 2.63, F66 2.63, F46 2.64, F37 2.66, F51 2.67, F59 2.67, C81 3.01"}, "bonds_that_tie_it_to_the_surface_Å": {"Ba26": [2.63, 2.63, 2.64, 2.66, 2.67, 2.67]}, "ligands'_bonds_to_metal_atoms_Å": ["CH₃: C81–Ba19 3.00, C81–Ba20 3.01, C81–Ba26 3.01"], "rise_from_its_starting_place_Å": 0.0, "bader_charges_e": {"Ba26": 1.69, "C81": -0.53, "sum over the ligands": -0.79}, "gap_eV": {"r²SCAN+rVV10": 3.81, "HSE06-D3(BJ)": 4.37}, "dipole_e_Å": -0.17}, {"state": "the surface with 2 CH₃ on its Ba atom and 2 F fewer", "formula": "Ba₂₇C₂H₆F₅₂", "bonded_neighbours_Å": {"Ba26": "F65 2.62, F46 2.64, F37 2.66, F59 2.66, F51 2.66, C84 3.00, C80 3.00"}, "bonds_that_tie_it_to_the_surface_Å": {"Ba26": [2.62, 2.64, 2.66, 2.66, 2.66]}, "ligands'_bonds_to_metal_atoms_Å": ["CH₃: C80–Ba19 2.99, C80–Ba20 3.00, C80–Ba26 3.00", "CH₃: C84–Ba24 2.99, C84–Ba26 3.00, C84–Ba27 3.00"], "rise_from_its_starting_place_Å": 0.0, "bader_charges_e": {"Ba26": 1.66, "C80": -0.53, "C84": -0.53, "sum over the ligands": -1.57}, "gap_eV": {"r²SCAN+rVV10": 3.77, "HSE06-D3(BJ)": 4.33}, "band_edges_from_the_vacuum_eV": {"r²SCAN+rVV10": {"highest_filled": -4.85, "lowest_empty": -1.08}, "HSE06-D3(BJ)": {"highest_filled": -5.4, "lowest_empty": -1.07}}, "dipole_e_Å": -0.3, "positions_Å": "Ba19 6.54 3.75 13.89; Ba20 8.73 7.56 13.90; Ba24 2.16 11.33 13.89; Ba26 4.34 7.54 13.90; Ba27 6.55 11.33 13.90; F37 2.20 8.82 12.99; F46 4.36 7.54 11.26; F51 6.51 8.79 13.01; F59 4.38 5.04 12.99; F65 2.17 6.29 14.67; C80 6.55 6.27 15.50; H81 6.56 7.26 15.99; H82 5.69 5.77 15.99; H83 7.42 5.76 15.95; C84 4.35 10.08 15.49; H85 3.48 9.58 15.98; H86 5.21 9.59 15.99; H87 4.34 11.09 15.95"}, {"state": "CH₄", "formula": "CH₄", "bonded_neighbours_Å": {"H1": "C2 1.09"}, "bader_charges_e": {"H1": -0.01, "C2": 0.02}}, {"state": "HF", "formula": "HF", "bonded_neighbours_Å": {"H1": "F2 0.92"}, "bader_charges_e": {"H1": 0.72, "F2": -0.72}}, {"state": "the surface without its Ba atom and 2 F", "formula": "Ba₂₆F₅₂", "other_starts_relaxed_by_dft_lie_higher_by_eV": [0.3, 0.53], "bonded_neighbours_Å": {"F36": "Ba22 2.51, Ba24 2.61, Ba5 2.62", "F50": "Ba20 2.52, Ba26 2.61, Ba12 2.62", "F58": "Ba25 2.57, Ba19 2.57, Ba16 2.67", "F45": "Ba16 2.54, Ba5 2.54, Ba12 2.54", "F62": "Ba24 2.49, Ba26 2.49", "Ba22": "F36 2.51, F52 2.56, F28 2.57, F65 2.59, F43 2.64, F67 2.64", "Ba20": "F50 2.52, F52 2.55, F51 2.57, F64 2.59, F69 2.64, F67 2.64", "Ba25": "F56 2.52, F61 2.56, F58 2.57, F63 2.59, F66 2.63, F43 2.64"}, "gap_eV": {"r²SCAN+rVV10": 5.94, "HSE06-D3(BJ)": 6.9}, "dipole_e_Å": 0.22, "positions_Å": "Ba20 8.79 7.68 13.81; Ba22 13.00 7.68 13.81; Ba25 15.29 3.61 13.82; F36 15.06 8.87 12.99; F45 17.43 7.53 10.93; F50 6.73 8.87 12.99; F58 17.43 4.80 13.03; F62 17.43 10.73 15.13"}, {"state": "Ba(CH₃)₂", "formula": "BaC₂H₆", "bonded_neighbours_Å": {"Ba1": "C2 2.62, C6 2.62"}, "bader_charges_e": {"Ba1": 1.41, "C2": -0.5, "C6": -0.5}, "homo_lumo_gap_eV": {"r²SCAN+rVV10": 2.71, "HSE06-D3(BJ)": 2.95}, "positions_Å": "Ba1 9.13 6.85 8.90; C2 9.70 9.14 7.78; H3 9.86 9.06 6.69; H4 8.90 9.88 7.92; H5 10.62 9.60 8.18; C6 6.80 7.16 10.05; H7 6.84 7.01 11.14; H8 6.41 8.18 9.89; H9 6.03 6.47 9.68"}, {"state": "BaF₂", "formula": "BaF₂", "bonded_neighbours_Å": {"Ba1": "F3 2.21, F2 2.21"}, "bader_charges_e": {"Ba1": 1.63, "F3": -0.81}}, {"state": "Al(CH₃)₃", "formula": "AlC₃H₉", "bonded_neighbours_Å": {"Al1": "C2 1.95, C10 1.95, C6 1.95"}, "bader_charges_e": {"Al1": 2.35, "C10": -0.75}}, {"state": "AlF(CH₃)₂", "formula": "AlC₂H₆F", "bonded_neighbours_Å": {"Al1": "F2 1.66, C3 1.94, C7 1.94"}, "bader_charges_e": {"Al1": 2.41, "F2": -0.89, "C7": -0.77}}]}, "run_times": ["r²SCAN+rVV10 relaxation in our DFT code, with the learned potential PET-MAD choosing the steps, 9 runs (78 to 87 atoms): 27 to 98 s each on 16 vCPUs (AMD EPYC, Intel Xeon).", "r²SCAN+rVV10 single point in our DFT code, with a search for lower electronic states, 9 runs (78 to 87 atoms): 38 to 119 s each on 16 vCPUs (AMD EPYC).", "search for low forms with the learned potential PET-MAD and D3(BJ), 7 runs (78 to 87 atoms): 609 to 2,292 s each on 16 vCPUs (AMD EPYC, Intel Xeon).", "search for low forms with the learned potential PET-MAD and D3(BJ) (81 atoms): 1,353 s on 32 vCPUs (AMD EPYC).", "rev-vdW-DF2 single point in our DFT code, with a search for lower electronic states, 5 runs (78 to 87 atoms): 28 to 94 s each on 16 vCPUs (AMD EPYC, AMD EPYC 9755).", "RPBE single point in our DFT code, with a search for lower electronic states, 5 runs (78 to 87 atoms): 19 to 52 s each on 16 vCPUs (AMD EPYC, AMD EPYC 9755).", "HSE06-D3(BJ) single point in our DFT code, with a search for lower electronic states, 2 runs (78 to 81 atoms): 11 to 14 s each on one H200.", "ωB97M-V single point in our DFT code, with a search for lower electronic states, 3 runs (78 to 81 atoms): 24 to 29 s each on one H200.", "HSE06-D3(BJ) single point in our DFT code, with a search for lower electronic states, 2 runs (78 to 84 atoms): 15 to 24 s each on one H100.", "ωB97M-V single point in our DFT code, with a search for lower electronic states (84 atoms): 30 s on one H100.", "HSE06-D3(BJ) single point in our DFT code, with a search for lower electronic states (87 atoms): 245 s on 16 vCPUs (AMD EPYC).", "ωB97M-V single point in our DFT code, with a search for lower electronic states (87 atoms): 906 s on 16 vCPUs (AMD EPYC).", "search for a molecule's low forms with the learned potential OrbMol-v2, 6 runs (2 to 13 atoms): 9 to 20 s each on 8 vCPUs (AMD EPYC).", "r²SCAN+rVV10 relaxation of a molecule in our DFT code, with the learned potential OrbMol-v2 choosing the steps, 6 runs (2 to 13 atoms): 12 to 46 s each on 16 vCPUs (AMD EPYC).", "r²SCAN+rVV10 single point of a molecule in our DFT code, with a search for lower electronic states, 6 runs (2 to 13 atoms): 32 to 158 s each on 8 vCPUs (AMD EPYC, Intel Xeon).", "rev-vdW-DF2 single point of a molecule in our DFT code, with a search for lower electronic states, 6 runs (2 to 13 atoms): 18 to 69 s each on 8 vCPUs (AMD EPYC, Intel Xeon).", "RPBE single point of a molecule in our DFT code, with a search for lower electronic states, 6 runs (2 to 13 atoms): 9 to 39 s each on 8 vCPUs (AMD EPYC, Intel Xeon).", "HSE06-D3(BJ) single point of a molecule in our DFT code, with a search for lower electronic states, 6 runs (2 to 13 atoms): 19 to 143 s each on 8 vCPUs (AMD EPYC, Intel Xeon).", "ωB97M-V single point of a molecule in our DFT code, with a search for lower electronic states, 3 runs (2 to 5 atoms): 58 to 72 s each on 8 vCPUs (AMD EPYC).", "a run of our DFT code that needed more memory, 3 runs (9 to 13 atoms): 31 to 96 s each on 8 vCPUs (AMD EPYC, Intel Xeon).", "ωB97M-V single point of a molecule in our DFT code, with a search for lower electronic states (9 atoms): 17 s on one H100.", "ωB97M-V single point of a molecule in our DFT code, with a search for lower electronic states, 2 runs (10 to 13 atoms): 19 s each on one H200.", "r²SCAN+rVV10 single point of the bulk crystal in our DFT code, with a search for lower electronic states (3 atoms): 4 s on 16 vCPUs (AMD EPYC).", "rev-vdW-DF2 single point of the bulk crystal in our DFT code, with a search for lower electronic states (3 atoms): 3 s on 16 vCPUs (AMD EPYC).", "RPBE single point of the bulk crystal in our DFT code, with a search for lower electronic states (3 atoms): 4 s on 16 vCPUs (AMD EPYC).", "HSE06-D3(BJ) single point of the bulk crystal in our DFT code, with a search for lower electronic states (3 atoms): 32 s on 16 vCPUs (AMD EPYC).", "ωB97M-V single point of the bulk crystal in our DFT code, with a search for lower electronic states (3 atoms): 19 s on one H200."]}